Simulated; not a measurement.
{"formula": "BaBe2MnF8", "space_group": "C2/m", "property": "band gap", "method": {"name": "HSE06, without phonons or spin–orbit coupling", "program": "dft"}, "notes": ["The least direct gap is taken within one spin.", "Excitations within a partly filled d shell can absorb light far below this gap.", "Coordinates of k are in the reciprocal axes of the conventional cell.", "The remaining notes are on the crystal's structure and ground state.", "r²SCAN+U can choose the wrong magnetic order, or give one to a crystal that really has none."], "caution": "The crystal's structure or ground state is in some doubt; see the notes after the results.", "structure": {"cell": {"a": 8.117, "b": 5.319, "c": 7.844, "beta": 94.68}, "sites": [["Ba", "2a", 0, 0, 0], ["Be", "4i", 0.3783, 0, 0.7206], ["Mn", "2c", 0, 0, 0.5], ["F", "4i", 0.2482, 0, 0.5709], ["F", "4i", 0.3139, 0, 0.9035], ["F", "8j", 0.0134, 0.2595, 0.2897]], "relaxed_in": "r²SCAN+U (U = 1.7 eV on Mn)", "starting_structure": "a calculated one from the Alexandria database"}, "values": {"band_gap_eV": 5.84, "gap_type": "indirect", "valence_top_at": "zone-boundary point k = (0.5, 0.5, −0.5)", "conduction_bottom_at": "Γ", "least_direct_gap_eV": 5.94, "least_direct_gap_at": "Γ", "sizes_of_the_largest_moments_within_atomic_spheres_μB": {"Mn": 4.22}}, "ground_state": {"method": "r²SCAN+U", "program": "dft", "energy_above_hull_meV_per_atom": 36, "band_gap_eV": 4.69, "magnetic_order": "ferromagnetic", "kind_of_order_is_decided_in_this_method": false}, "notes_on_the_results": {"notes": ["Both edges belong to the majority spin.", "The remaining notes are on the crystal's structure and ground state.", "The magnetic order is undecided, since the lowest states are too close to rank with confidence.", "The gap depends on the order: in r²SCAN+U and on the same k-points, another state, with opposed spins and no net moment, has a gap that is 0.12 eV wider."], "on_the_method": {"known_error": "We have no test on such salts of divalent manganese, and in our tests on ten ionic halides without moments, to which it gave 4 to 6 eV, HSE06 was 1.1 to 2.6 eV narrower than the measured band gap."}}, "run_times": {"this_property": ["HSE06 single point with band energies (12 atoms, 30 k-points, bands at 4 k-points, spin-polarised): 16 s on 16 vCPUs (Intel Xeon)."]}}